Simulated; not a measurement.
{"formula": "Sr3Sc4O9", "space_group": "R3", "property": "spontaneous polarisation and its reversal", "method": {"name": "r²SCAN, by the Berry phase along a path from a relaxed non-polar structure, at 0 K", "program": "The DFT code, with our own scripts for that structure, the path, the branch and the barrier", "known_error": "In our tests on 22 ferroelectric phases, the polarisation at 0 K was typically 28% from the one measured at finite temperature and usually too high, by half or more in all five with barriers under 5 meV per atom. At worst it was 6.6 times the measured one in SrBi₂Ta₂O₉ and 3.5 times in Sn₂P₂S₆, or 1.9 and 2.3 times other published values, which we took up only after seeing those misses. No measurement tests the barrier or the field."}, "notes": ["The polarisation is the change from the reference, a non-polar structure halfway to the reversed crystal, on the one branch that the Berry phase follows over 5 points of a path from there to the crystal, which are interpolated and not relaxed. It is the charge that this route carries, and one that moves other atoms, or turns whole molecules, can give another size or the opposite sign.", "The reference was relaxed with its symmetry held, and is given with its own axes, origin and order of sites.", "The shifts of the crystal's sites run from the reference to the crystal, and are measured from the mean of the O atoms.", "The remaining notes are on the crystal's structure and ground state.", "The gap in r²SCAN is typically 20 to 30% too narrow, by our tests."], "caution": "Some of these results are doubtful; see the notes after them.", "structure": {"cell": {"a": 5.671, "c": 23.602}, "sites": [["Sr", "3a", 0, 0, 0], ["Sr", "3a", 0, 0, 0.1686], ["Sr", "3a", 0, 0, 0.5773], ["Sc", "3a", 0, 0, 0.3029], ["Sc", "3a", 0, 0, 0.4276], ["Sc", "3a", 0, 0, 0.7415], ["Sc", "3a", 0, 0, 0.8669], ["O", "9b", 0.0126, 0.5732, 0.0293], ["O", "9b", 0.1068, 0.3347, 0.9182], ["O", "9b", 0.115, 0.7735, 0.4762]], "relaxed_in": "r²SCAN", "starting_structure": "a calculated one from the Alexandria database"}, "values": {"spontaneous_polarisation_μC_per_cm2": 6.8, "switching_barrier_upper_bound_meV_per_atom": 0.1, "polar_well_depth_upper_bound_meV_per_atom": 0.1, "ideal_switching_field_upper_bound_MV_per_cm": null, "its_components_along_the_axes_μC_per_cm2": {"c": -6.8}, "quanta_between_branches_μC_per_cm2": {"c": 173}, "shifts_along_the_polarisation_Å": {"Sr1": 0.03, "Sr2": 0.03, "Sr3": 0.2, "Sc1": 0.02, "Sc2": 0.03, "Sc3": 0.02, "Sc4": 0.02, "O1": -0.01, "O2": 0.02, "O3": -0.01}, "reference_band_gap_eV": 4.09, "reference_energy_above_the_crystal_meV_per_atom": 0.1, "reference_structure": {"space_group": "R32", "cell": {"a": 5.672, "c": 23.578}, "sites": [["Sr", "3a", 0, 0, 0], ["Sr", "6c", 0, 0, 0.4157], ["Sc", "6c", 0, 0, 0.1569], ["Sc", "6c", 0, 0, 0.2819], ["O", "9d", 0.4397, 0, 0], ["O", "18f", 0.0105, 0.5667, 0.4432]]}}, "ground_state": {"method": "r²SCAN", "program": "dft", "energy_above_hull_meV_per_atom": 39, "magnetic_order": "none"}, "notes_on_the_results": {"notes": ["The energy hardly changes along the path, so the calculation can't tell whether the crystal is polar at all.", "No switching field is given, since that needs a clear barrier, and a polarisation that is sizeable and grows steadily all along the path.", "The path has a gap at every point that was calculated."]}, "run_times": {"this_property": ["r²SCAN relaxation (16 atoms, 49 k-points, 5 steps): 47 s on 4 vCPUs (Intel Xeon).", "r²SCAN single point (16 atoms, 196 k-points): 23 s on 4 vCPUs (Intel Xeon).", "r²SCAN single point with band energies, 2 runs (16 atoms, 49 k-points): 12 s (bands at 35 k-points) and 12 s (bands at 6 k-points) on 4 vCPUs (AMD EPYC).", "r²SCAN single point with Berry-phase polarisation, 5 runs (16 atoms, 5×5×5 k-mesh): 33 to 64 s each on 4 vCPUs, summing to 3.8 min.", "Together these used 21 vCPU-minutes."]}}